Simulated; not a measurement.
{"material": "amorphous SiO₂/largely crystalline HfO₂ with an oxide layer of 50% Nb and 50% Sn", "family": "dipole layers between amorphous silica and largely crystalline hafnia", "design": {"dopant": "Sn", "codopant": "Nb", "share": 50}, "added_cations_1e14_per_cm2": {"Nb": 3.63, "Sn": 3.63}, "method": "Learned potentials made this structure. NEP89 quenched the two films, and PET-MAD relaxed them, and then, with every mass set to 25 u, melted the middle of the stack at 5000 K, held it at 3200 K for 4.5 ps, cooled it to 1400 K in 9 ps and then to 100 K, and relaxed it. r²SCAN at 500 eV (PAW, Γ point, dipole correction) then relaxed it for up to 12 steps, towards 0.12 eV/Å. Atoms tagged 0 stayed where the potentials put them, and those tagged 2 moved as one body. The undoped stacks' and crystalline oxides' values were calculated beforehand in the DFT code, with the same PAW files. A threshold shift is the vacuum step of a blank, which is the same stack with a layer of HfO₂, less this stack's.", "check_against_measurements": "This method missed its check: for six elements, differences between mean shifts were 0.32 V off, where 0.25 was allowed and predicting no change gives 0.44. That supports a large change's direction, and not its size. The other quantities are unchecked. No measured shift was compared for Nb. No measured shift was compared for Sn.", "limits": "There is no silicon channel, gate metal or fixed charge, and the layer was put at the interface by hand. The potentials have no explicit long-range electrostatics. PET-MAD's energies favour large dipoles more than r²SCAN's do, so it probably exaggerates differences between layers. The slab's free faces can set its gap. The melt's height is fixed by an assumed volume for each oxide, which the added thickness mostly repeats.", "note": "This is one small glass. Its step scatters from glass to glass by 0.6 to 1.2 V, depending on the layer, so only the mean of many is a prediction. A state's shares are as the DFT code divides it among the atoms, and another division would give other shares.", "zero_of_the_shifts": "The blank only adds HfO₂ to HfO₂, which should shift nothing, yet its vacuum step lies 0.26 ± 0.05 V from that of the stack with no layer, for an unknown cause. So the zero of these shifts is unsure by about that much, and those from the blank were mostly more negative than the measured ones. This layer's mean shift is negative from the blank and positive from the stack with no layer, so the calculation doesn't show which way it moves a threshold.", "threshold_shift_of_all_cells_V": {"mean": -0.095, "standard_error": 0.073, "cells": 119, "mean_from_the_stack_with_no_layer": 0.182}, "r2SCAN": {"vacuum_step_hafnia_less_silica_eV": -1.027, "slab_gap_eV": 2.958, "highest_filled_state_shares": {"Si": 0.0, "O": 0.96, "Hf": 0.03, "Sn": 0.01, "Nb": 0.0}, "lowest_empty_state_shares": {"Si": 0.02, "O": 0.51, "Hf": 0.03, "Sn": 0.27, "Nb": 0.16}, "threshold_shift_V": -0.599, "largest_force_left_eV_per_angstrom": 0.116, "dopants": {"Nb": {"effective_coordination_number": 4.79, "oxygen_bond_angstrom": 1.934, "share_of_its_oxygens_on_Si": 0.33, "share_of_its_oxygens_on_Hf": 0.52}, "Sn": {"effective_coordination_number": 5.01, "oxygen_bond_angstrom": 2.043, "share_of_its_oxygens_on_Si": 0.47, "share_of_its_oxygens_on_Hf": 0.53}}, "Si_O_Si_bridges": 40, "oxygens_on_one_Si": 16, "O_O_bonds": 0}, "structure_from_the_learned_potentials": {"cell_angstrom": [10.5, 10.5, 30.0], "elements": "Si Si O O Si O O Si O Si Si Si O O O O Si Si O O O O Si O O O O O Si O Si O O O O O Si O Si O Si O O O O O O O O O Si O Si Si Si Si O Si O O O O O Si Si O O O O O O Si O O O O O O Hf O O O O O Hf O O Hf O Hf O O Hf O O O Hf Hf O Hf Hf O O Hf O O O O Hf Hf O Hf Hf Hf O O O O Hf O O O O O O O Hf O Hf Hf O O Hf O O O O Hf Hf Hf O Hf O O O Sn O Nb O O O O O O O O O O Sn Sn O O Nb O Sn O O Nb Nb O", "tags": "10011110111001011101001010100101101010011100011111101000111000010011101011221221211222222111112112122221121222212121111222111111212221212121112211111111111111111111111111", "positions_angstrom": [[10.255, 4.939, 15.725], [10.06, 7.42, 6.562], [2.42, 7.739, 7.701], [3.908, 7.981, 9.948], [8.782, 0.471, 14.539], [0.85, 4.827, 12.129], [4.75, 6.271, 11.758], [6.4, 3.985, 7.109], [6.263, 0.361, 11.274], [2.244, 0.812, 12.528], [4.72, 4.191, 14.165], [7.18, 6.887, 6.256], [9.618, 8.591, 7.614], [3.852, 1.04, 12.324], [2.889, 2.609, 8.625], [0.8, 9.031, 9.865], [0.75, 2.309, 14.625], [7.789, 3.813, 9.889], [6.654, 5.325, 6.166], [8.773, 5.564, 15.708], [2.307, 5.9, 5.905], [6.117, 7.909, 5.525], [5.133, 4.727, 11.355], [0.992, 3.598, 7.099], [4.088, 4.264, 10.25], [8.722, 7.001, 5.696], [6.551, 8.001, 11.104], [6.251, 1.048, 8.673], [8.091, 9.01, 7.979], [6.603, 4.46, 10.795], [3.432, 8.661, 8.551], [1.706, 0.633, 10.988], [8.559, 10.062, 13.19], [0.709, 1.144, 8.546], [7.922, 2.165, 10.138], [4.889, 4.062, 7.678], [0.205, 4.797, 10.62], [2.571, 5.163, 8.379], [4.986, 8.916, 6.15], [0.471, 6.31, 10.026], [1.471, 10.497, 9.507], [9.553, 7.879, 11.524], [0.806, 8.001, 5.658], [0.138, 6.085, 7.323], [6.625, 2.439, 6.528], [5.697, 10.459, 13.879], [4.65, 2.758, 15.037], [10.308, 3.625, 14.76], [0.752, 3.561, 9.715], [9.095, 4.536, 10.503], [4.931, 7.8, 11.202], [2.778, 10.134, 8.544], [0.533, 7.724, 10.825], [1.266, 2.675, 8.434], [3.678, 4.028, 8.745], [6.469, 0.862, 7.048], [4.826, 3.777, 12.618], [5.085, 0.008, 12.388], [0.937, 5.922, 15.139], [7.447, 4.266, 8.308], [7.717, 10.283, 6.992], [4.834, 8.659, 7.757], [3.55, 8.438, 5.464], [7.159, 0.708, 9.944], [1.484, 5.181, 7.153], [7.299, 7.582, 7.742], [1.598, 2.144, 13.228], [7.981, 9.815, 9.477], [4.949, 6.529, 16.258], [5.354, 0.035, 6.123], [4.5, 9.006, 12.188], [2.321, 7.546, 6.086], [5.444, 2.67, 19.013], [0.089, 9.819, 18.694], [3.665, 4.36, 24.485], [6.111, 7.855, 24.533], [7.304, 7.621, 17.003], [6.43, 6.103, 22.721], [7.547, 0.855, 23.0], [2.307, 7.985, 17.016], [3.71, 6.1, 22.524], [10.298, 0.912, 20.708], [2.577, 7.796, 20.79], [8.964, 9.602, 22.524], [7.548, 4.354, 23.007], [8.918, 7.855, 24.481], [3.664, 0.856, 24.476], [2.299, 7.852, 23.002], [6.106, 0.85, 24.526], [4.019, 2.618, 20.441], [10.42, 4.653, 20.038], [5.494, 9.57, 18.933], [1.324, 0.797, 19.358], [2.602, 9.693, 19.039], [8.912, 0.857, 24.477], [7.731, 0.687, 20.825], [6.578, 4.389, 19.29], [10.212, 6.102, 24.11], [1.695, 2.358, 15.914], [2.299, 4.354, 23.007], [4.964, 9.6, 24.104], [6.429, 2.605, 22.718], [1.184, 9.603, 22.722], [9.263, 6.242, 20.419], [6.688, 4.549, 17.194], [6.109, 4.35, 24.536], [1.976, 10.083, 13.565], [8.958, 2.608, 22.524], [4.961, 6.101, 24.112], [2.296, 0.855, 23.005], [3.709, 2.611, 22.526], [1.344, 8.014, 18.928], [7.55, 7.852, 23.006], [6.507, 0.888, 19.183], [1.18, 6.102, 22.715], [10.409, 7.921, 20.554], [10.125, 7.35, 18.019], [2.757, 7.552, 14.578], [9.342, 2.789, 20.342], [8.916, 4.36, 24.482], [3.712, 9.6, 22.52], [1.179, 2.603, 22.715], [2.556, 0.954, 20.938], [2.819, 2.187, 18.641], [2.544, 4.181, 20.504], [7.944, 2.571, 18.982], [3.056, 6.239, 16.33], [7.806, 7.981, 20.833], [10.211, 9.602, 24.111], [3.871, 6.095, 20.352], [0.861, 7.85, 24.532], [0.855, 0.855, 24.534], [4.961, 2.603, 24.111], [5.301, 6.093, 18.911], [0.859, 4.351, 24.532], [0.197, 9.076, 15.76], [3.668, 7.854, 24.475], [4.044, 9.529, 20.431], [10.21, 2.603, 24.109], [6.549, 7.793, 19.158], [3.029, 4.237, 17.229], [9.206, 9.657, 20.394], [6.435, 9.601, 22.713], [8.958, 6.105, 22.524], [2.297, 6.092, 18.785], [9.069, 8.764, 17.069], [3.326, 5.032, 14.396], [7.974, 8.413, 12.376], [5.082, 4.398, 20.773], [5.091, 7.784, 20.674], [0.396, 2.571, 18.896], [0.331, 4.648, 17.248], [5.077, 0.837, 20.651], [8.007, 9.57, 18.705], [7.931, 4.33, 20.916], [5.387, 1.181, 17.019], [2.954, 0.079, 16.163], [7.826, 1.817, 14.487], [3.479, 2.077, 16.702], [1.83, 6.132, 13.33], [8.204, 10.204, 15.872], [7.825, 6.092, 19.107], [6.845, 5.91, 16.045], [6.088, 4.956, 14.515], [6.134, 1.273, 15.238], [7.647, 7.406, 13.743], [1.633, 7.604, 12.014], [1.562, 4.139, 18.6], [1.987, 9.22, 15.344], [10.281, 1.011, 14.653]]}, "structure_after_r2SCAN": {"cell_angstrom": [10.5, 10.5, 30.0], "elements": "Si Si O O Si O O Si O Si Si Si O O O O Si Si O O O O Si O O O O O Si O Si O O O O O Si O Si O Si O O O O O O O O O Si O Si Si Si Si O Si O O O O O Si Si O O O O O O Si O O O O O O Hf O O O O O Hf O O Hf O Hf O O Hf O O O Hf Hf O Hf Hf O O Hf O O O O Hf Hf O Hf Hf Hf O O O O Hf O O O O O O O Hf O Hf Hf O O Hf O O O O Hf Hf Hf O Hf O O O Sn O Nb O O O O O O O O O O Sn Sn O O Nb O Sn O O Nb Nb O", "tags": "10011110111001011101001010100101101010011100011111101000111000010011101011221221211222222111112112122221121222212121111222111111212221212121112211111111111111111111111111", "positions_angstrom": [[10.274, 5.073, 15.41], [10.06, 7.42, 6.562], [2.42, 7.739, 7.701], [3.882, 7.984, 9.946], [8.829, 0.634, 14.216], [0.937, 4.885, 12.022], [4.738, 6.273, 11.733], [6.4, 3.985, 7.109], [6.353, 0.308, 11.258], [2.301, 0.885, 12.367], [4.765, 4.259, 14.023], [7.18, 6.887, 6.256], [9.618, 8.591, 7.614], [3.899, 1.034, 12.078], [2.889, 2.609, 8.625], [0.735, 9.051, 9.776], [0.797, 2.449, 14.366], [7.807, 3.828, 9.881], [6.654, 5.325, 6.166], [8.812, 5.724, 15.352], [2.307, 5.9, 5.905], [6.117, 7.909, 5.525], [5.15, 4.736, 11.317], [0.992, 3.598, 7.099], [4.091, 4.304, 10.223], [8.722, 7.001, 5.696], [6.557, 7.947, 10.913], [6.251, 1.048, 8.673], [8.091, 9.01, 7.979], [6.623, 4.478, 10.776], [3.432, 8.661, 8.551], [1.664, 0.661, 10.9], [8.613, 10.148, 12.932], [0.709, 1.144, 8.546], [7.946, 2.179, 10.118], [4.889, 4.062, 7.678], [0.216, 4.829, 10.562], [2.571, 5.163, 8.379], [4.986, 8.916, 6.15], [0.443, 6.328, 9.926], [1.448, 10.488, 9.455], [9.536, 7.847, 11.453], [0.806, 8.001, 5.658], [0.138, 6.085, 7.323], [6.625, 2.439, 6.528], [5.636, 10.57, 13.832], [4.785, 2.876, 14.949], [10.339, 3.75, 14.458], [0.735, 3.563, 9.691], [9.106, 4.558, 10.489], [4.956, 7.788, 11.15], [2.778, 10.134, 8.544], [0.503, 7.739, 10.723], [1.266, 2.675, 8.434], [3.678, 4.028, 8.745], [6.469, 0.862, 7.048], [4.799, 3.727, 12.514], [5.115, 0.021, 12.323], [0.968, 6.058, 14.888], [7.447, 4.266, 8.308], [7.717, 10.283, 6.992], [4.834, 8.659, 7.757], [3.55, 8.438, 5.464], [7.199, 0.723, 9.922], [1.484, 5.181, 7.153], [7.299, 7.582, 7.742], [1.714, 2.255, 13.025], [8.021, 9.828, 9.467], [5.003, 6.712, 15.928], [5.354, 0.035, 6.123], [4.616, 8.985, 12.174], [2.321, 7.546, 6.086], [5.367, 2.8, 18.6], [0.004, 9.918, 18.263], [3.61, 4.488, 24.089], [6.055, 7.983, 24.137], [7.336, 7.802, 16.636], [6.375, 6.231, 22.325], [7.492, 0.983, 22.605], [2.278, 8.092, 16.747], [3.654, 6.228, 22.128], [10.26, 1.008, 20.323], [2.529, 7.901, 20.421], [8.909, 9.73, 22.128], [7.492, 4.482, 22.611], [8.863, 7.983, 24.086], [3.609, 0.984, 24.08], [2.243, 7.98, 22.606], [6.05, 0.978, 24.13], [3.971, 2.735, 20.069], [10.364, 4.777, 19.667], [5.413, 9.676, 18.575], [1.254, 0.903, 18.975], [2.513, 9.79, 18.716], [8.856, 0.985, 24.081], [7.707, 0.862, 20.445], [6.514, 4.512, 18.879], [10.157, 6.23, 23.714], [1.728, 2.517, 15.664], [2.243, 4.482, 22.611], [4.908, 9.728, 23.708], [6.374, 2.733, 22.322], [1.129, 9.731, 22.327], [9.22, 6.389, 19.984], [6.697, 4.712, 16.798], [6.054, 4.478, 24.14], [2.021, 10.163, 13.39], [8.902, 2.736, 22.128], [4.906, 6.229, 23.716], [2.24, 0.983, 22.609], [3.653, 2.739, 22.13], [1.299, 8.101, 18.641], [7.495, 7.98, 22.61], [6.442, 1.006, 18.806], [1.124, 6.23, 22.319], [10.372, 8.081, 20.258], [10.018, 7.421, 17.829], [2.824, 7.658, 14.361], [9.255, 2.893, 19.95], [8.861, 4.488, 24.086], [3.656, 9.728, 22.124], [1.123, 2.731, 22.319], [2.503, 1.083, 20.544], [2.765, 2.28, 18.296], [2.482, 4.29, 20.138], [7.886, 2.677, 18.559], [3.133, 6.346, 16.13], [7.752, 8.118, 20.43], [10.156, 9.73, 23.716], [3.831, 6.204, 19.982], [0.805, 7.978, 24.136], [0.799, 0.983, 24.138], [4.905, 2.731, 23.715], [5.202, 6.221, 18.498], [0.804, 4.479, 24.136], [0.135, 9.141, 15.455], [3.612, 7.982, 24.079], [3.992, 9.651, 20.06], [10.154, 2.731, 23.713], [6.474, 7.916, 18.777], [3.051, 4.356, 16.981], [9.144, 9.782, 20.038], [6.379, 9.729, 22.317], [8.902, 6.233, 22.128], [2.255, 6.211, 18.438], [9.079, 8.922, 16.8], [3.37, 5.095, 14.254], [7.948, 8.49, 12.189], [5.032, 4.523, 20.378], [5.038, 7.893, 20.301], [0.331, 2.677, 18.533], [0.292, 4.762, 16.934], [5.033, 0.964, 20.276], [7.927, 9.737, 18.35], [7.872, 4.437, 20.5], [5.404, 1.142, 16.771], [2.861, 0.188, 15.978], [7.851, 1.964, 14.093], [3.509, 2.134, 16.424], [1.942, 6.217, 13.146], [8.197, 10.458, 15.592], [7.72, 6.221, 18.739], [6.891, 6.096, 15.664], [6.119, 5.103, 14.174], [6.321, 1.353, 15.102], [7.551, 7.577, 13.61], [1.647, 7.675, 11.859], [1.52, 4.222, 18.26], [1.969, 9.284, 15.132], [10.33, 1.147, 14.365]]}, "run_times": ["melt and quench of 2 cells with the learned potential PET-MAD, 64 runs (170 atoms): 2,131 to 8,545 s each on 4 vCPUs (AMD EPYC, Intel Xeon).", "r²SCAN relaxation, 128 runs (170 atoms): 104 to 881 s each on 16 vCPUs (AMD EPYC, Intel Xeon).", "HSE06 single point, 3 runs (170 atoms): 659 to 1,040 s each on 16 vCPUs (AMD EPYC, Intel Xeon)."]}